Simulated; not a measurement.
{"formula": "Sr2Ag4Zn", "space_group": "P2_1/m", "property": "plasma frequency and Fermi velocity", "method": {"name": "r²SCAN", "program": "The DFT code and BoltzTraP2 26.3.1", "known_error": "In our tests on 28 metals, its plasma frequencies missed the measured ones by 13% in the median and were mostly too high, most of all in the magnets Fe and FeSn, at 1.7 and 2.6 times the measured."}, "notes": ["BoltzTraP2 interpolated the bands from 3486 irreducible k-points. The sums over the Fermi surface are at 300 K, without spin–orbit coupling. The plasma frequency is Drude's, unscreened. All electrons are taken to have one mean free path λ, which isn't calculated. Correlations that make electrons heavier are left out."], "structure": {"cell": {"a": 6.11, "b": 6.393, "c": 9.012, "beta": 103.94}, "sites": [["Sr", "2e", 0.1272, 0.25, 0.401], ["Sr", "2e", 0.7306, 0.25, 0.9717], ["Ag", "2e", 0.274, 0.25, 0.0751], ["Ag", "2e", 0.7075, 0.25, 0.5944], ["Ag", "4f", 0.4039, 0.5317, 0.6957], ["Zn", "2e", 0.1302, 0.25, 0.7746]], "relaxed_in": "r²SCAN", "starting_structure": "a calculated one from the Alexandria database"}, "values": {"plasma_frequency_eV": 3.63, "rms_fermi_velocity_1e5_m_per_s": 5.56, "resistivity_times_mean_free_path_1e-16_ohm_m2": 22.8, "lowest_plasma_frequency_eV": 2.81, "highest_plasma_frequency_eV": 4.33, "resistivity_times_mean_free_path_along_best_axis_1e-16_ohm_m2": 17.3, "resistivity_times_mean_free_path_along_worst_axis_1e-16_ohm_m2": 32.2}, "ground_state": {"method": "r²SCAN", "program": "dft", "energy_above_hull_meV_per_atom": 43, "magnetic_order": "none"}, "notes_on_the_results": {"notes": ["The plasma frequency is 4.33 eV at 19° from the normal to the ab plane, 3.58 along b and 2.81 at 19° from a, with a root mean square of 3.63. On their own k-mesh, these sums have 0.40 states per eV and atom at the Fermi level.", "The resistivity times λ is 17.3 × 10⁻¹⁶ Ω m² at 20° from the normal to the ab plane, 23.4 along b and 32.2 at 20° from a, with a harmonic mean of 22.8."]}, "run_times": {"this_property": ["r²SCAN single point with band energies, 12 runs (14 atoms, 150 k-points): from 20 s (bands at 67 k-points) to 76 s (bands at 1,162 k-points) on 16 vCPUs, summing to 9.4 min.", "BoltzTraP2, band interpolation and Boltzmann transport, 4 runs (14 atoms, 5 bands): from 4 s (180 irreducible k-points) to 10 s (1,245 irreducible k-points) on 4 vCPUs (AMD EPYC), summing to 24 s.", "BoltzTraP2, band interpolation and Boltzmann transport (14 atoms, 5 bands, 3,486 irreducible k-points): 29 s on 32 vCPUs (Intel Xeon).", "Together these used 2.8 vCPU-hours."]}}